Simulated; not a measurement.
{"formula": "Sr3GeO5", "space_group": "P4/ncc", "property": "elastic stiffness", "method": {"name": "r²SCAN, from the stresses under strains of about 1% with the atoms relaxed, at 0 K", "program": "dft", "known_error": "In our tests of r²SCAN on semiconductors and insulators without moments, the bulk modulus was typically 6% from the measured one (167 crystals), and the shear modulus 4%, mostly too high (57)."}, "notes": ["The constants are the independent ones, in Voigt's notation, with x along a and y in the plane of a and b.", "The first three moduli are a polycrystal's, as Hill's means of Reuss's and Voigt's bounds, and they give the sound speeds and the Debye temperature. The hydrostatic bulk modulus is a single crystal's, in the limit of zero pressure. The minimum conductivity is Cahill's estimate of what vibrations alone would carry in the same solid fully disordered, at high temperature, and isn't the crystal's.", "An elastically stable crystal can still have unstable vibrations.", "The remaining notes are on the crystal's structure and ground state.", "The gap in r²SCAN is typically 20 to 30% too narrow, by our tests."], "caution": "The crystal's structure or ground state is in some doubt; see the notes after the results.", "values": {"bulk_modulus_GPa": 53.6, "shear_modulus_GPa": 42.5, "young_modulus_GPa": 101, "poisson_ratio": 0.19, "elastically_stable": true, "elastic_constants_GPa": {"C11": 101, "C12": -6.3, "C13": 51.5, "C33": 146, "C44": 56.7, "C66": 32.2}, "density_g_per_cm3": 4.96, "hydrostatic_bulk_modulus_GPa": 47.1, "bulk_modulus_bounds_GPa": [47.1, 60.1], "shear_modulus_bounds_GPa": [39.2, 45.8], "universal_anisotropy_index": 1.1, "bulk_over_shear_modulus": 1.26, "young_moduli_along_x_y_z_GPa": [75.5, 75.5, 89.7], "linear_compressibilities_along_x_y_z_per_TPa": [11.1, 11.1, -0.99], "longitudinal_sound_speed_km_per_s": 4.72, "transverse_sound_speed_km_per_s": 2.93, "mean_sound_speed_km_per_s": 3.23, "debye_temperature_K": 386, "minimum_lattice_thermal_conductivity_W_per_m_K": 0.95}, "structure": {"origin_choice": 2, "cell": {"a": 7.073, "c": 11.117}, "sites": [["Sr", "4c", 0.25, 0.25, -0.0114], ["Sr", "8f", 0.0559, 0.9441, 0.25], ["Ge", "4b", 0.75, 0.25, 0], ["O", "4c", 0.25, 0.25, 0.2079], ["O", "16g", 0.163, 0.5755, 0.4023]], "relaxed_in": "r²SCAN", "starting_structure": "a calculated one from the Materials Project"}, "ground_state": {"method": "r²SCAN", "program": "dft", "energy_above_hull_meV_per_atom": 6, "magnetic_order": "none"}, "notes_on_the_results": {"notes": ["The remaining notes are on the crystal's structure and ground state.", "The crystal's relaxation moved far from the starting structure."]}, "run_times": {"this_property": ["r²SCAN relaxation in a fixed cell for the elastic constants, 5 runs (36 atoms, 36 k-points): from 20 s (2 steps) to 41 s (6 steps) on 16 vCPUs (AMD EPYC), summing to 2.8 min."]}}